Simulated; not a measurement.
{"formula": "Ba4PdGa", "space_group": "C2/c", "property": "Bader charges", "method": {"name": "r²SCAN, with Bader's analysis of the density", "program": "our DFT code", "known_error": "In our tests on over 100 crystals, our DFT code's and VASP's mean charges of an element differed by 0.01 e in the median, and by about 0.3 e at most, in perchlorates, where our DFT code's match a calculation with all the electrons."}, "notes": ["A Bader charge is not an oxidation state: in a salt it's usually smaller, and in an alloy it also counts how the atoms share the space.", "Our own script averages the atoms' charges, and gives any maximum of the density on a bond between two like atoms of a non-metal or metalloid to those atoms.", "Electrons between the atoms, as in an electride, count as an atom's unless the density has a maximum there."], "caution": "The crystal's structure or ground state is in some doubt; see the notes after the results.", "structure": {"cell": {"a": 10.426, "b": 15.15, "c": 7.613, "beta": 123.74}, "sites": [["Ba", "8f", 0.1225, 0.1781, 0.0909], ["Ba", "8f", 0.2055, 0.4428, 0.2724], ["Pd", "4e", 0, 0.0007, 0.25], ["Ga", "4e", 0, 0.6354, 0.25]], "relaxed_in": "r²SCAN", "starting_structure": "a calculated one from the Alexandria database"}, "values": {"mean_charges_e": {"Ba": 0.89, "Pd": -1.5, "Ga": -2.04}, "mean_basin_volumes_Å3": {"Ba": 39.1, "Pd": 37.8, "Ga": 55.6}}, "ground_state": {"method": "r²SCAN", "program": "our DFT code", "energy_above_hull_meV_per_atom": 54, "magnetic_order": "ferromagnetic", "kind_of_order_is_decided_in_this_method": false}, "notes_on_the_results": {"notes": ["The remaining notes are on the crystal's structure and ground state.", "DFT often gives a metal weak moments that the real one lacks, so this one's may not be real."]}, "run_times": {"this_property": ["Our DFT code, r²SCAN single point with Bader charges (12 atoms, 192 k-points, spin-polarised): 1.7 min on 16 vCPUs (AMD EPYC)."]}}